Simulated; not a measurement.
{"formula": "La5Re2O12", "space_group": "C2/m", "property": "altermagnetism and spin splitting", "method": {"name": "r²SCAN", "program": "dft", "known_error": "Its classing of a given order agreed with a second analysis for all 137 antiferromagnets in our tests, so it is as sure as the calculated order and structure."}, "notes": ["In the calculated order, spins are opposed in all of the Re–Re pairs at 2.48 Å and in none at 3.31 Å. The real crystal's pattern can be another.", "The values leave out spin–orbit coupling.", "The remaining notes are on the crystal's structure and ground state.", "The magnetic orders were compared without spin–orbit coupling, which is strong on Re, and can change which is lowest.", "r²SCAN can choose the wrong magnetic order, or give one to a crystal that really has none."], "caution": "The crystal's structure or ground state is in some doubt; see the notes after the results.", "values": {"is_altermagnet": false, "largest_spin_moment_within_a_sphere_μB": 0.53}, "structure": {"cell": {"a": 13.101, "b": 5.787, "c": 7.988, "beta": 107.86}, "sites": [["La", "2a", 0, 0, 0], ["La", "4i", 0.3098, 0, 0.146], ["La", "4i", 0.3142, 0, 0.6686], ["Re", "4h", 0, 0.2143, 0.5], ["O", "4i", 0.0013, 0, 0.695], ["O", "4i", 0.4991, 0, 0.3392], ["O", "8j", 0.1564, 0.2508, 0.0787], ["O", "8j", 0.1562, 0.2455, 0.5762]], "relaxed_in": "r²SCAN", "starting_structure": "a calculated one from the Alexandria database"}, "ground_state": {"method": "r²SCAN", "program": "dft", "energy_above_hull_meV_per_atom": 41, "magnetic_order": "antiferromagnetic"}, "notes_on_the_results": {"notes": ["It isn't an altermagnet, since a translation takes one spin's atoms to the other's, which makes the two spins' bands the same at every k-point. None of the orders that were searched is one.", "The remaining notes are on the crystal's structure and ground state.", "Without a U, the gap in r²SCAN of a compound with moments on an open d shell can be several times too narrow."]}}